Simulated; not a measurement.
{"formula": "Ni4Pt2Ge", "space_group": "P1", "property": "electric field gradients and quadrupole couplings", "method": {"name": "r²SCAN", "program": "our DFT code", "known_error": "These runs use our DFT code's usual PAW data, as the ground state did."}, "notes": ["The gradients are for atoms at rest. Vzz is the tensor's principal value of largest size. A coupling is the size of eQVzz/h, for the isotope's tabulated quadrupole moment Q (Stone, IAEA, INDC(NDS)-0833, 2021). A site's number counts its element's sites in the structure's order.", "Spin–orbit coupling is left out, which can move the gradients at and beside Pt. In our tests it moved some heavy elements' by next to nothing, and Bi's in Bi₂Se₃ by over half.", "The gradients are those of the magnetic state, whose order, uneven filling of the orbitals or slight distortion can give a site a gradient or an asymmetry that the structure's symmetry forbids. Where it makes a site's atoms differ, the largest is given. An NQR line leaves out the hyperfine field of that order, which would split it.", "The remaining notes are on the crystal's structure and ground state.", "r²SCAN can give a metal moments that are too large, or that the real one lacks, and can choose the wrong order."], "caution": "Some of these results are doubtful; see the notes after them.", "structure": {"cell": {"a": 5.295, "b": 5.724, "c": 6.396, "alpha": 69.12, "beta": 88.66, "gamma": 76.01}, "sites": [["Ni", "1a", 0, 0, 0], ["Ni", "1a", 0.0466, 0.6881, 0.458], ["Ni", "1a", 0.1113, 0.4193, 0.8635], ["Ni", "1a", 0.1857, 0.1284, 0.3008], ["Ni", "1a", 0.3893, 0.2533, 0.6005], ["Ni", "1a", 0.5334, 0.7021, 0.4555], ["Ni", "1a", 0.755, 0.8555, 0.7308], ["Ni", "1a", 0.911, 0.2794, 0.5839], ["Pt", "1a", 0.3261, 0.5694, 0.165], ["Pt", "1a", 0.623, 0.4125, 0.8594], ["Pt", "1a", 0.6992, 0.1141, 0.3181], ["Pt", "1a", 0.8289, 0.5813, 0.1569], ["Ge", "1a", 0.2283, 0.8483, 0.7033], ["Ge", "1a", 0.4716, 0.0041, 0.0253]], "relaxed_in": "r²SCAN", "starting_structure": "a calculated one from the Alexandria database"}, "values": {"sites": {"Ni1": {"Vzz_1e21_V_per_m2": 3.53, "asymmetry": 0.87, "isotope": "61Ni", "quadrupole_coupling_size_MHz": 13.8, "highest_NQR_line_MHz": 7.74}, "Ni2": {"Vzz_1e21_V_per_m2": -2.69, "asymmetry": 0.41, "isotope": "61Ni", "quadrupole_coupling_size_MHz": 10.5, "highest_NQR_line_MHz": 5.41}, "Ni3": {"Vzz_1e21_V_per_m2": 2.26, "asymmetry": 0.56, "isotope": "61Ni", "quadrupole_coupling_size_MHz": 8.84, "highest_NQR_line_MHz": 4.64}, "Ni4": {"Vzz_1e21_V_per_m2": -3.05, "asymmetry": 0.82, "isotope": "61Ni", "quadrupole_coupling_size_MHz": 12.0, "highest_NQR_line_MHz": 6.61}, "Ni5": {"Vzz_1e21_V_per_m2": -0.94, "asymmetry": 0.66, "isotope": "61Ni", "quadrupole_coupling_size_MHz": 3.68, "highest_NQR_line_MHz": 1.97}, "Ni6": {"Vzz_1e21_V_per_m2": -3.71, "asymmetry": 0.29, "isotope": "61Ni", "quadrupole_coupling_size_MHz": 14.5, "highest_NQR_line_MHz": 7.37}, "Ni7": {"Vzz_1e21_V_per_m2": 2.49, "asymmetry": 0.9, "isotope": "61Ni", "quadrupole_coupling_size_MHz": 9.75, "highest_NQR_line_MHz": 5.49}, "Ni8": {"Vzz_1e21_V_per_m2": 1.83, "asymmetry": 0.72, "isotope": "61Ni", "quadrupole_coupling_size_MHz": 7.16, "highest_NQR_line_MHz": 3.88}, "Pt1": {"Vzz_1e21_V_per_m2": -12.2, "asymmetry": 0.39, "Vzz_axis": "at 43° to its shortest bond (to Ni)"}, "Pt2": {"Vzz_1e21_V_per_m2": 7.79, "asymmetry": 0.9, "Vzz_axis": "at 57° to its shortest bond (to Ni)"}, "Pt3": {"Vzz_1e21_V_per_m2": 6.6, "asymmetry": 0.37, "Vzz_axis": "at 62° to its shortest bond (to Ni)"}, "Pt4": {"Vzz_1e21_V_per_m2": 9.45, "asymmetry": 0.98}, "Ge1": {"Vzz_1e21_V_per_m2": 4.85, "asymmetry": 0.32, "isotope": "73Ge", "quadrupole_coupling_size_MHz": 23.0, "highest_NQR_line_MHz": 3.8}, "Ge2": {"Vzz_1e21_V_per_m2": 3.89, "asymmetry": 0.15, "isotope": "73Ge", "quadrupole_coupling_size_MHz": 18.5, "highest_NQR_line_MHz": 3.07}}}, "ground_state": {"method": "r²SCAN", "program": "our DFT code", "energy_above_hull_meV_per_atom": 86, "magnetic_order": "ferromagnetic"}, "notes_on_the_results": {"notes": ["By Löwdin's projections in our DFT code, Pt1's d orbitals hold 9.01 electrons, and dxy + dx²−y² − (dxz + dyz)/2 − dz² is +0.06, with z along the axis of Vzz; Pt2's d orbitals hold 9.04 electrons, and dxy + dx²−y² − (dxz + dyz)/2 − dz² is +0.02, with z along the axis of Vzz; Pt4's d orbitals hold 9.03 electrons, and dxy + dx²−y² − (dxz + dyz)/2 − dz² is +0.01, with z along the axis of Vzz. These counts move charge from anions to cations, so they compare only between sites with like neighbours, and to about 0.03 electron. A positive imbalance makes Vzz more positive, but uneven p orbitals, which aren't counted, often outweigh it.", "The gradient at Pt1, Pt2, Pt3 and Pt4 is what is left of large parts that cancel.", "The gradient at Ni1, Ni2, Ni3, Ni4, Ni5, Ni6, Ni7 and Ni8 is less sure than the known error says. In our repeats of gradients over 0.3 × 10²¹ V/m² that passed our other checks, our DFT code's and VASP's sizes differed by over a quarter at 17 of 48 sites of Ni, against 4% of the sites of most other elements.", "At Ni1, Ni2, Ni3, Ni4, Ni5, Ni6, Ni7, Ni8, Ge1 and Ge2, a coarser mesh of k-points may change the gradient by up to a quarter, or by 0.04 × 10²¹ V/m² where it is small.", "We haven't compared a gradient at Pt1, Pt2, Pt3 and Pt4 with measurement, so the known error doesn't cover it.", "Where the asymmetry is near 1, Vzz's sign and axis say little."]}, "run_times": {"this_property": ["Our DFT code, r²SCAN single point with electric field gradients (14 atoms, 1,144 k-points, spin-polarised): 16 min on 16 vCPUs (Intel Xeon).", "Our DFT code, r²SCAN single point with electric field gradients on a coarser k-mesh as a check (14 atoms, 560 k-points, spin-polarised): 7.4 min on 16 vCPUs (Intel Xeon).", "Our DFT code, r²SCAN single point (14 atoms, 576 k-points, spin-polarised): 14 min on 16 vCPUs (Intel Xeon).", "Together these used 9.9 vCPU-hours."]}}